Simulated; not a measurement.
{"formula": "Cd2GeSiAs4", "space_group": "I-4", "property": "surface energy and band edges", "of": {"face": "(0 0 1)", "terminations": ["half a plane of CdGe, with 2 As at 1.41 Å beneath it as cut", "half a plane of CdGe, with 2 As at 1.41 Å beneath it as cut"]}, "method": {"name": "r²SCAN+rVV10 on a slab, with HSE06 for the band edges that are marked so", "program": "dft", "known_error": "In our tests on ten faces, ionisation energies were on average 0.4 eV off in HSE06 and 0.8 in r²SCAN, and up to 1.1 and 1.7 too low (MgO), and seven faces' affinities 0.3 and 0.4 eV off on average, and up to 0.9 and 1.2; the surface energy is untested."}, "notes": ["The band edges are the crystal's own, and leave out the face's states in the gap, which either side may hold.", "The cut leaves half of one plane on each side, and a face that ends in a whole plane can have very different values.", "The cut breaks 5.7 Cd–As (2.63 Å) and 5.7 Ge–As (2.44 Å) bonds per nm², for the two new faces together.", "The slab's two sides end in the same planes, but their atoms may lie differently, so its energy and stress are their means, and any pair of numbers has one for each.", "The slab is bare and stoichiometric. A learned potential (PET-OMat) chose its cut and starting positions, from which r²SCAN+rVV10 relaxed it, with its middle held. A reconstruction may have been missed."], "caution": "Some of these results are doubtful; see the notes after them.", "values": {"mean_surface_energy_J_per_m2": 0.97, "ionisation_energy_eV": [4.86, 4.67], "electron_affinity_eV": [4.21, 4.02], "ionisation_energy_hse06_eV": [4.96, 4.75], "electron_affinity_hse06_eV": [3.95, 3.74], "empty_surface_states_below_conduction_bottom_eV": 0.11, "mean_tensile_surface_stress_averaged_over_directions_N_per_m": 1.6, "outer_atoms_move_out_from_slab_middle_A": [{"Cd": -1.13, "Ge": -0.29}, {"Cd": -0.7, "Ge": -0.71}]}, "structure": {"cell": {"a": 5.927, "c": 11.061}, "sites": [["Cd", "2a", 0, 0, 0], ["Cd", "2c", 0, 0.5, 0.25], ["Ge", "2b", 0, 0, 0.5], ["Si", "2d", 0, 0.5, 0.75], ["As", "8g", 0.2158, 0.2557, 0.6278]], "relaxed_in": "r²SCAN+rVV10", "starting_structure": "a calculated one from the Open Quantum Materials Database", "slab": {"atoms": 64, "thickness_A": 22.1, "surface_cell": {"a": 5.93, "b": 11.85, "gamma": 90.0}}}, "ground_state": {"method": "r²SCAN+rVV10", "program": "dft", "energy_above_hull_meV_per_atom": 0, "magnetic_order": "none"}, "notes_on_the_results": {"notes": ["Relaxing forms new As–As bonds of 2.56 Å.", "It moves Cd atoms by up to 1.2 Å, so the values are of a face that has rearranged, and may no longer end as it was cut.", "Another cut of this face gives 0.92 J/m², as the mean of its two sides.", "Another cut of this face, which the learned potential puts about as low or lower, wasn't calculated to the end or failed a check.", "The remaining notes are on the crystal's structure and ground state.", "At its size, the gap in r²SCAN+rVV10 is typically 20 to 40% too narrow, by our tests, and can be under half the real one."]}, "run_times": {"this_property": ["The learned potential PET-OMat, first guess at the structure, which DFT may not use (8 atoms): 14 s on 4 vCPUs (AMD EPYC).", "The learned potential PET-OMat, screening and relaxations of candidate slabs, 4 runs (at most 128 atoms): from 63 s (1 face) to 5.9 min (14 faces) on 16 vCPUs (AMD EPYC), summing to 9.6 min.", "r²SCAN+rVV10 single point, 31 runs: from 19 s (16 atoms, 105 k-points) to 5.2 min (96 atoms, 25 k-points, cell with vacuum) on 16 vCPUs, summing to 44 min.", "r²SCAN+rVV10 single point, 3 runs (8 atoms): from 23 s (225 k-points) to 34 s (175 k-points) on 4 vCPUs (AMD EPYC), summing to 88 s.", "r²SCAN+rVV10 relaxation in a fixed cell, 6 runs (cell with vacuum): from 52 s (24 atoms, 16 k-points, 7 steps) to 2.5 min (64 atoms, 8 k-points, 7 steps) on 16 vCPUs (AMD EPYC), summing to 10 min.", "r²SCAN+rVV10 single point with band energies, 3 runs (cell with vacuum): from 1.7 min (40 atoms, 25 k-points, bands at 20 k-points) to 6.7 min (64 atoms, 15 k-points, bands at 22 k-points) on 16 vCPUs (AMD EPYC), summing to 13 min.", "r²SCAN+rVV10 single point with band energies, 2 runs (8 atoms, bands at 1 k-point): 11 s (75 k-points) and 12 s (5×5×5 k-mesh) on 4 vCPUs (AMD EPYC).", "HSE06 single point with band energies (8 atoms, 75 k-points, bands at 2 k-points): 38 s on 16 vCPUs (AMD EPYC).", "HSE06 single point (24 atoms, 9 k-points, cell with vacuum): 7.2 min on 16 vCPUs (AMD EPYC).", "HSE06 single point, 2 runs (48 atoms, 6 k-points, cell with vacuum): 26 to 28 min each on 32 vCPUs (AMD EPYC).", "Together these used 51 vCPU-hours.", "These runs were for 8 cuts of its faces together."]}}